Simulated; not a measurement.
{"formula": "CaAl4Si2O11", "space_group": "Cc", "property": "Bader charges", "method": {"name": "r²SCAN, with Bader's analysis of the density", "program": "our DFT code", "known_error": "In our tests on over 100 crystals, our DFT code's and VASP's mean charges of an element differed by 0.01 e in the median, and by about 0.3 e at most, in perchlorates, where our DFT code's match a calculation with all the electrons."}, "notes": ["A Bader charge is not an oxidation state: in a salt it's usually smaller, and in an alloy it also counts how the atoms share the space.", "Our own script averages the atoms' charges, and gives any maximum of the density on a bond between two like atoms of a non-metal or metalloid to those atoms.", "The remaining notes are on the crystal's structure and ground state.", "The gap in r²SCAN is typically 20 to 30% too narrow, by our tests."], "values": {"mean_charges_e": {"Ca": 1.64, "Al": 2.59, "Si": 3.32, "O": -1.69}, "mean_basin_volumes_Å3": {"Ca": 11.8, "Al": 3.2, "Si": 2.5, "O": 12.0}}, "structure": {"cell": {"a": 5.425, "b": 9.386, "c": 12.691, "beta": 90.18}, "sites": [["Ca", "4a", 0.0002, 0.1662, 0.0004], ["Al", "4a", 0.0007, 0.1673, 0.5258], ["Al", "4a", 0.0083, 0.497, 0.1092], ["Al", "4a", 0.2544, 0.251, 0.7572], ["Al", "4a", 0.4956, 0.0026, 0.4045], ["Si", "4a", 0.0026, 0.0019, 0.2575], ["Si", "4a", 0.249, 0.2483, 0.2574], ["O", "4a", 0.0024, 0.3494, 0.5072], ["O", "4a", 0.0116, 0.1634, 0.3317], ["O", "4a", 0.0164, 0.3229, 0.1785], ["O", "4a", 0.2292, 0.4225, 0.0031], ["O", "4a", 0.2302, 0.0822, 0.8346], ["O", "4a", 0.24, 0.087, 0.1802], ["O", "4a", 0.2665, 0.4116, 0.3323], ["O", "4a", 0.2741, 0.4191, 0.6779], ["O", "4a", 0.2751, 0.0779, 0.5106], ["O", "4a", 0.489, 0.1769, 0.3339], ["O", "4a", 0.4948, 0.3352, 0.178]], "relaxed_in": "r²SCAN", "starting_structure": "a calculated one from the Alexandria database"}, "ground_state": {"method": "r²SCAN", "program": "our DFT code", "energy_above_hull_meV_per_atom": 77, "magnetic_order": "none"}, "run_times": {"this_property": ["Our DFT code, r²SCAN single point with Bader charges (36 atoms, 120 k-points): 35 s on 16 vCPUs (Intel Xeon)."]}}